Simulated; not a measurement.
{"formula": "Ni5Zn2B2", "space_group": "Cmce", "property": "optical response and colour of a metal", "method": {"name": "r²SCAN", "program": "dft", "known_error": "In our tests on 21 metals, its reflectance near 633 nm missed the measured one by 4 percentage points in the median, but by 19 to 28 in copper, TiN and AuAl₂, and in an earlier test by 38 in VN."}, "notes": ["The spectrum is that of independent particles, without local fields or spin–orbit coupling. The free electrons' damping isn't calculated, but taken as 0.1 eV. The transitions between bands are smeared by 0.1 eV, and their lifetimes, which would smooth peaks and dips, are left out.", "A reflectance is a flat surface's at normal incidence, and the colour is that of its mirror reflection in daylight. They and ε are means over polarisations. The film is free-standing and has that mean ε, and the sunlight is AM1.5G. The sphere is far smaller than the wavelength, and a value for a range is a mean over photon energy.", "The lowest plasmon is taken as the first energy at which ε₁ rises through zero with an ε₂ under 2, or under 5 if that zero is sharp. The strongest peak of energy loss can lie far higher. Over 8 eV ε₁ often grazes zero, so the plasmon can be many eV wide, and another zero could have counted. Its energy hasn't been tested against measurement."], "values": {"unscreened_plasma_energy_of_free_electrons_eV": 3.26, "polarisation_of_plasmon_and_onset": "none, as they are those of the mean ε", "lowest_plasmon_eV": 14.32, "interband_onset_eV": null, "reflectance_percent": {"450 nm": 52, "550 nm": 54, "633 nm": 56, "650 nm": 57}, "permittivity_at_633_nm": {"ε1": -3.6, "ε2": 19}, "interband_ε2": {"0.5 eV": 76, "0.75 eV": 55, "1 eV": 42, "1.25 eV": 34, "1.5 eV": 29, "2 eV": 18, "3 eV": 12, "5 eV": 10}, "plasmonic_quality_−ε1/ε2_at_633_nm": 0.19, "colour_CIELAB": {"L*": 79, "a*": 0, "b*": 3, "C*": 3}, "sunlight_absorbed_by_an_opaque_piece_percent": 40, "daylight_through_a_10_nm_film_percent": 25, "width_of_hyperbolic_range_eV": 0.0, "absorption_of_a_small_sphere_in_water_um2_per_um3": {"400 to 700 nm": 17, "700 to 1350 nm": 5.0}, "mean_interband_ε2_from_800_to_2500_nm": 44}, "structure": {"cell": {"a": 13.028, "b": 5.299, "c": 5.286}, "sites": [["Ni", "4a", 0, 0, 0], ["Ni", "16g", 0.1066, 0.171, 0.3288], ["Zn", "8d", 0.2276, 0, 0], ["B", "8f", 0, 0.1236, 0.6233]], "relaxed_in": "r²SCAN", "starting_structure": "a calculated one from the Alexandria database"}, "ground_state": {"method": "r²SCAN", "program": "dft", "energy_above_hull_meV_per_atom": 48, "magnetic_order": "none"}, "notes_on_the_results": {"notes": ["The free electrons' plasma energy is 3.26 eV (3.2 along a, 3.2 along b and 3.3 along c). The mean ε₁ first rises through zero at 4.03 eV, but with an ε₂ of 8.7 that is too damped to count as a plasmon. The lowest zero that is sharp, or has little loss, is the plasmon at 14.32 eV.", "The mean ε₂ of the transitions between bands is already over 1 at 0.3 eV, the lowest energy that is looked at, so no onset is given. A clear window, in which it stays under 1 just above the plasmon, is looked for only where the plasmon lies under 5 eV.", "At 633 nm, by axis, ε is −9.8 + 21i along a, −1.7 + 17i along b and 0.66 + 18i along c. Depending on the polarisation, it reflects 65% along a, 53% along b and 51% along c, a contrast of 14 points.", "The absorption of a small sphere of it in water has no strong, clear peak between 0.5 and 5 eV, but rises to 48 μm² per μm³ by 5 eV. The sphere's plasmon needs ε₁ near −3.5 and a small ε₂.", "From 3.13 eV to 4.37 eV, ε₁ is negative for one polarisation and positive for another, and that is the widest of several such stretches. But to count as hyperbolic it has to be larger in size than ε₂ in both, and no such range is 0.05 eV wide. Within that stretch it comes nearest at 4.04 eV, where ε is −1.4 + 8.0i along a, 0.03 + 9.5i along b and 1.5 + 8.4i along c."]}, "run_times": {"this_property": ["r²SCAN single point with independent-particle optics (18 atoms, 320 k-points, 160-point k-mesh for the optics, 234 bands, k·p interpolation between the k-points): 74 s on 16 vCPUs (AMD EPYC)."]}}